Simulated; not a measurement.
{"formula": "YRh3Ge2", "space_group": "P6_3/mmc", "property": "optical response and colour of a metal", "method": {"name": "r²SCAN", "program": "dft", "known_error": "In our tests on 21 metals, its reflectance near 633 nm missed the measured one by 4 percentage points in the median, but by 19 to 28 in copper, TiN and AuAl₂, and in an earlier test by 38 in VN."}, "notes": ["The spectrum is that of independent particles, without local fields or spin–orbit coupling. The free electrons' damping isn't calculated, but taken as 0.1 eV. The transitions between bands are smeared by 0.1 eV, and their lifetimes, which would smooth peaks and dips, are left out.", "A reflectance is a flat surface's at normal incidence, and the colour is that of its mirror reflection in daylight. They and ε are means over polarisations. The film is free-standing and has that mean ε, and the sunlight is AM1.5G. The sphere is far smaller than the wavelength, and a value for a range is a mean over photon energy. The dip is the lowest clear local minimum from 390 to 750 nm, and its place is only rough.", "The lowest plasmon is taken as the first energy at which ε₁ rises through zero with an ε₂ under 2, or under 5 if that zero is sharp. The strongest peak of energy loss can lie far higher. Over 8 eV ε₁ often grazes zero, so the plasmon can be many eV wide, and another zero could have counted. Its energy hasn't been tested against measurement."], "structure": {"cell": {"a": 4.286, "c": 12.278}, "sites": [["Y", "2b", 0, 0, 0.25], ["Rh", "2a", 0, 0, 0], ["Rh", "4f", "1/3", "2/3", 0.1158], ["Ge", "4f", "1/3", "2/3", 0.5888]], "relaxed_in": "r²SCAN", "starting_structure": "a calculated one from the Alexandria database"}, "values": {"unscreened_plasma_energy_of_free_electrons_eV": 5.05, "least_unscreened_plasma_energy_over_polarisations_eV": 3.81, "polarisation_of_plasmon_and_onset": "across c", "lowest_plasmon_eV": 18.9, "interband_onset_eV": null, "reflectance_percent": {"450 nm": 43, "550 nm": 47, "633 nm": 49, "650 nm": 49}, "permittivity_at_633_nm": {"ε1": 3.1, "ε2": 16}, "dip_in_reflectance": {"wavelength_nm": 450, "reflectance_percent": 43}, "interband_ε2": {"0.5 eV": 44, "0.75 eV": 23, "1 eV": 26, "1.25 eV": 21, "1.5 eV": 17, "2 eV": 16, "3 eV": 14, "5 eV": 6.5}, "colour_CIELAB": {"L*": 75, "a*": 0, "b*": 3, "C*": 3}, "sunlight_absorbed_by_an_opaque_piece_percent": 45, "daylight_through_a_10_nm_film_percent": 28, "width_of_hyperbolic_range_eV": 0.0, "absorption_of_a_small_sphere_in_water_um2_per_um3": {"400 to 700 nm": 16, "700 to 1350 nm": 6.8}, "mean_interband_ε2_from_800_to_2500_nm": 24}, "ground_state": {"method": "r²SCAN", "program": "dft", "energy_above_hull_meV_per_atom": 37, "magnetic_order": "none"}, "notes_on_the_results": {"notes": ["The free electrons' plasma energy is 5.05 eV (5.6 across c and 3.8 along c). The plasmon is given for light polarised across c, where the crystal conducts best. That polarisation's ε₁ first rises through zero at 2.13 eV, but with an ε₂ of 14 that is too damped to count as a plasmon. The lowest zero that is sharp, or has little loss, is the plasmon at 18.90 eV.", "Up to 8 eV, the mean ε₂ of the transitions between bands has a local peak of 8.3 at 7.0 eV. For light polarised across c, the ε₂ of the transitions between bands is already over 1 at 0.3 eV, the lowest energy that is looked at, so no onset is given. A clear window, in which it stays under 1 just above the plasmon, is looked for only where the plasmon lies under 5 eV.", "At 633 nm, by axis, ε is −0.90 + 14i across c and 11 + 18i along c. Depending on the polarisation, it reflects 50% across c and 47% along c, a contrast of 3 points.", "The absorption of a small sphere of it in water has no strong, clear peak between 0.5 and 5 eV, but rises to 61 μm² per μm³ by 5 eV. The sphere's plasmon needs ε₁ near −3.5 and a small ε₂.", "From 1.42 eV to 2.13 eV, ε₁ is negative for one polarisation and positive for another, and that is the widest of several such stretches. But to count as hyperbolic it has to be larger in size than ε₂ in both, and no such range is 0.05 eV wide. Within that stretch it comes nearest at 1.56 eV, where ε is −6.3 + 19i across c and 3.9 + 11i along c.", "The remaining notes are on the crystal's structure and ground state.", "The crystal lies 37 meV per atom above another structure of this formula, one built by analogy with a form of YRh₃Si₂, in space group Imma."]}, "run_times": {"this_property": ["r²SCAN single point with independent-particle optics (12 atoms, 400 k-points, 191 bands, k·p interpolation between the k-points): 81 s on 4 vCPUs (AMD EPYC)."]}}